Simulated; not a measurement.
{"formula": "SiTeCl", "space_group": "C2/m", "property": "effective masses", "method": {"name": "r²SCAN+rVV10 without spin–orbit coupling or phonons, as the bare bands' conductivity masses, averaged over each edge's carriers at 300 K", "program": "The DFT code and BoltzTraP2 26.3.1", "known_error": "In our tests against HSE06 with spin–orbit coupling, r²SCAN's mean masses were 8% off for the electrons of 12 semiconductors and 13% off for the holes of nine, which were mostly too light."}, "notes": ["A carrier's mass is the harmonic mean over directions.", "The distance to the next band is the least at one k-point, among the states within 0.1 eV of the edge.", "Spin–orbit coupling on its heavy atoms can change the masses markedly.", "Coordinates of k are in the reciprocal axes of the conventional cell.", "The remaining notes are on the crystal's structure and ground state.", "The gap in r²SCAN+rVV10 is typically 20 to 30% too narrow, by our tests."], "caution": "The crystal's structure or ground state is in some doubt; see the notes after the results.", "values": {"electron_mass_mₑ": 0.56, "electron_masses_by_direction_mₑ": {"along b": 0.32, "along c": 0.45, "normal to the bc plane": 14}, "electron_density_of_states_mass_mₑ": 1.3, "effective_density_of_conduction_states_at_300_K_per_cm3": 3.9e+19, "conduction_bottom_at": "near k = (1, 0.49, −0.5)", "distance_to_the_next_conduction_band_eV": 0.83, "hole_mass_mₑ": 1.0, "hole_masses_by_direction_mₑ": {"at 9° from the normal to the bc plane": 0.62, "at 9° from c": 1.0, "along b": 2.3}, "hole_density_of_states_mass_mₑ": 1.2, "effective_density_of_valence_states_at_300_K_per_cm3": 3.3e+19, "valence_top_at": "zone-boundary point k = (0, 0, 0.5)", "distance_to_the_next_valence_band_eV": 1.37}, "structure": {"cell": {"a": 16.649, "b": 3.804, "c": 6.65, "beta": 118.86}, "sites": [["Si", "4i", 0.0771, 0, 0.139], ["Te", "4i", 0.3838, 0, 0.5837], ["Cl", "4i", 0.1517, 0, 0.9658]], "relaxed_in": "r²SCAN+rVV10", "starting_structure": "a calculated one from the Alexandria database"}, "ground_state": {"method": "r²SCAN+rVV10", "program": "dft", "energy_above_hull_meV_per_atom": 43, "magnetic_order": "none"}, "notes_on_the_results": {"notes": ["The remaining notes are on the crystal's structure and ground state.", "The crystal's relaxation moved far from the starting structure."]}, "run_times": {"this_property": ["r²SCAN+rVV10 single point with band energies, 2 runs (6 atoms, 48 k-points): 9 s (bands at 1 k-point) and 20 s (bands at 95 k-points) on 4 vCPUs (Intel Xeon).", "r²SCAN+rVV10 single point with band energies, 4 runs (6 atoms, 48 k-points): from 5 s (bands at 286 k-points) to 9 s (bands at 261 k-points) on 16 vCPUs (Intel Xeon), summing to 30 s.", "BoltzTraP2, band interpolation and Boltzmann transport (6 atoms, 2 bands, 602 irreducible k-points): 7 s on 4 vCPUs (AMD EPYC).", "Together these used 10 vCPU-minutes."]}}